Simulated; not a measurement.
{"formula": "Rb3GaPb4", "space_group": "Pmmn", "property": "relaxed structure and formation energy", "method": {"name": "r²SCAN", "program": "our DFT code", "known_error": "On alloys and other crystals with few anions or none in our tests, it missed measured formation enthalpies by 0.05 eV per atom and volumes by 1.5% on average. Its competing phases and elements may have used any of our builds. Put on one zero, their energies agreed within 0.13 meV per atom in nine of ten, but about one magnetic run in fifty ended in another state."}, "notes": ["A learned potential took the relaxation's first steps, and DFT finished it. No distortion of lower symmetry was looked for, except any that an order of spins or orbitals brings, so the crystal may be unstable against one.", "The hull is built from a list of measured and predicted phases of these elements, in the same method. Most of those were relaxed by a learned potential and then loosely by DFT, which in a few left the potential's cell as it was.", "Without spin–orbit coupling, which lowers free atoms of Tl, Pb, Bi and Po, the cohesive energy is too high.", "The states at the Fermi level are averaged over about 0.1 eV.", "A label such as Rb1 counts that element's sites, in the structure's order.", "The formation energy is relative to bcc Rb, α-Ga and fcc Pb.", "Our list of phases has no other structure of this formula, so none was compared."], "values": {"formation_energy_eV_per_atom": -0.252, "energy_above_hull_meV_per_atom": 55, "cohesive_energy_eV_per_atom": 2.3, "band_gap_eV": 0.0, "states_at_fermi_level_per_eV_per_atom": 0.32, "unenhanced_sommerfeld_coefficient_mJ_per_K2_per_mol_of_atoms": 0.75, "density_g_per_cm3": 5.85, "volume_Å3_per_atom": 40.98, "magnetic_order": "none", "formation_energy_with_spin_orbit_eV_per_atom": -0.273, "band_gap_with_spin_orbit_eV": 0.0, "states_at_fermi_level_with_spin_orbit_per_eV_per_atom": 0.34, "dimensions_of_bonding": 3, "is_polar": false, "nearest_neighbours_Å": {"Ga–Pb": 2.84, "Rb–Ga": 3.63, "Rb–Pb": 3.67}, "neighbours": {"Rb1": "8 Pb (2 at 3.67, 2 at 3.77 and 4 at 4.21 Å), 2 Ga at 3.79 Å and 2 Rb at 4.13 Å", "Rb2": "1 Ga at 3.63 Å, 8 Pb at 3.74 to 4.18 Å and 3 Rb (1 at 4.13 and 2 at 4.27 Å)", "Ga": "4 Pb (2 at 2.84 and 2 at 2.86 Å) and 4 Rb (2 at 3.63 and 2 at 3.79 Å)", "Pb1": "1 Ga at 2.86 Å, 3 Pb (2 at 3.17 and 1 at 3.27 Å) and 6 Rb at 3.74 to 4.21 Å", "Pb2": "1 Ga at 2.84 Å, 4 Pb (2 at 3.17, 1 at 3.63 and 1 at 3.67 Å) and 6 Rb at 3.67 to 4.17 Å"}, "lowest_mixture_of_other_formulas": [{"formula": "Rb4Pb9", "space_group": "P2_1/m", "share_of_atoms": 0.433, "formation_energy_eV_per_atom": -0.284, "structure_is_from": "the Materials Project"}, {"formula": "RbPb", "space_group": "I4_1/acd", "share_of_atoms": 0.4, "formation_energy_eV_per_atom": -0.366, "structure_is_from": "the Materials Project"}, {"formula": "RbGa3", "space_group": "I-4m2", "share_of_atoms": 0.167, "formation_energy_eV_per_atom": -0.226, "structure_is_from": "the Materials Project"}], "energy_above_that_mixture_meV_per_atom": 55}, "structure": {"origin_choice": 2, "cell": {"a": 7.298, "b": 13.817, "c": 6.502}, "sites": [["Rb", "2a", 0.25, 0.25, 0.0345], ["Rb", "4e", 0.25, 0.0046, 0.6705], ["Ga", "2b", 0.25, 0.75, 0.8071], ["Pb", "4e", 0.25, 0.6316, 0.1678], ["Pb", "4f", 0.0016, 0.25, 0.5255]], "relaxed_in": "r²SCAN", "before_relaxation": {"source": "a calculated one from the Alexandria database", "space_group": "Pmmn", "origin_choice": 2, "cell": {"a": 7.235, "b": 13.921, "c": 6.771}, "sites": [["Rb", "2a", 0.25, 0.25, 0.0374], ["Rb", "4e", 0.25, 0.0015, 0.677], ["Ga", "2b", 0.25, 0.75, 0.8063], ["Pb", "4e", 0.25, 0.634, 0.1742], ["Pb", "4f", 0.0102, 0.25, 0.5268]]}}, "notes_on_the_results": {"notes": ["The values with spin–orbit coupling rest on a further run, with no atom moved. All the others leave it out. In our tests on six compounds, our DFT code and VASP differed by 0.01 eV per atom on average in the coupling's effect on the formation energy. The coupling's change in the states at the Fermi level is only rough, above all near a band's edge, since its tetrahedra aren't corrected for the bands' curvature.", "No moments survive from a start with parallel spins."]}, "run_times": {"relaxation_and_ground_state": ["The learned potential PET-MAD, first guess at the structure, which DFT may not use (16 atoms): 13 s on 4 vCPUs (AMD EPYC).", "Our DFT code, r²SCAN single point, 2 runs (16 atoms): 30 s (60 k-points, light settings) and 92 s (18 k-points, spin-polarised) on 4 vCPUs (Intel Xeon).", "Our DFT code, r²SCAN single point (16 atoms, 60 k-points, spin-polarised, light settings): 6 s on 16 vCPUs (AMD EPYC).", "Our DFT code, r²SCAN relaxation, 2 runs (16 atoms): 18 s (64 k-points, 7 steps) and 25 s (144 k-points, 4 steps) on 16 vCPUs.", "Our DFT code, r²SCAN single point with band energies (16 atoms, 72 k-points, bands at 85 k-points): 41 s on 16 vCPUs (Intel Xeon).", "Our DFT code, r²SCAN single point with density of states (16 atoms, 32 k-points, 256-point k-mesh for the density of states): 10 s on 16 vCPUs (AMD EPYC).", "Our DFT code, r²SCAN+SOC single point with density of states (16 atoms, 32 k-points, 256-point k-mesh for the density of states): 60 s on 16 vCPUs (Intel Xeon).", "Together these used 52 vCPU-minutes."]}}